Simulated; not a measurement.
{"formula": "Fe3(PO4)2", "space_group": "P2_1/c", "property": "electric field gradients and quadrupole couplings", "method": {"name": "r²SCAN+U (U = 2.5 eV on Fe)", "program": "dft", "known_error": "In our tests on 74 crystals, none a known magnet or with a U, 83 quadrupole couplings lay typically 10% from the measured ones, but small ones can be far off, and in four salts with nearly degenerate d orbitals Fe's Mössbauer splittings were mostly 1.6 to 3 times too large."}, "notes": ["The gradients are for atoms at rest. Vzz is the tensor's principal value of largest size. A coupling is the size of eQVzz/h, for the isotope's tabulated quadrupole moment Q (Stone, IAEA, INDC(NDS)-0833, 2021). A site's number counts its element's sites in the structure's order.", "The gradients are those of the magnetic state, whose order, uneven filling of the orbitals or slight distortion can give a site a gradient or an asymmetry that the structure's symmetry forbids. Where it makes a site's atoms differ, the largest is given. An NQR line leaves out the hyperfine field of that order, which would split it.", "The remaining notes are on the crystal's structure and ground state.", "In our tests on oxides, the gap in r²SCAN with a U missed measured ones by 0.5 eV on average, and was about as often too wide as too narrow.", "r²SCAN+U can choose the wrong magnetic order, or give one to a crystal that really has none."], "caution": "The crystal's structure or ground state is in some doubt; see the notes after the results.", "structure": {"cell": {"a": 6.053, "b": 4.806, "c": 10.444, "beta": 90.87}, "sites": [["Fe", "2a", 0, 0, 0], ["Fe", "4e", 0.2645, 0.0168, 0.7174], ["P", "4e", 0.2382, 0.5655, 0.8992], ["O", "4e", 0.0287, 0.7105, 0.8374], ["O", "4e", 0.2204, 0.2473, 0.8968], ["O", "4e", 0.2478, 0.6817, 0.0362], ["O", "4e", 0.4282, 0.6723, 0.8166]], "relaxed_in": "r²SCAN+U (U = 2.5 eV on Fe)", "starting_structure": "a measured one from the Crystallography Open Database"}, "values": {"sites": {"Fe1": {"Vzz_1e21_V_per_m2": 16.8, "asymmetry": 0.16}, "Fe2": {"Vzz_1e21_V_per_m2": 16.7, "asymmetry": 0.37}, "P": {"Vzz_1e21_V_per_m2": 2.1, "asymmetry": 0.2}, "O1": {"Vzz_1e21_V_per_m2": 7.79, "asymmetry": 0.32, "Vzz_axis": "towards a neighbouring P", "isotope": "17O", "quadrupole_coupling_size_MHz": 4.82, "highest_NQR_line_MHz": 1.42}, "O2": {"Vzz_1e21_V_per_m2": 8.77, "asymmetry": 0.48, "Vzz_axis": "towards a neighbouring P", "isotope": "17O", "quadrupole_coupling_size_MHz": 5.43, "highest_NQR_line_MHz": 1.56}, "O3": {"Vzz_1e21_V_per_m2": 8.39, "asymmetry": 0.52, "Vzz_axis": "towards a neighbouring P", "isotope": "17O", "quadrupole_coupling_size_MHz": 5.19, "highest_NQR_line_MHz": 1.49}, "O4": {"Vzz_1e21_V_per_m2": 8.46, "asymmetry": 0.66, "Vzz_axis": "towards a neighbouring P", "isotope": "17O", "quadrupole_coupling_size_MHz": 5.24, "highest_NQR_line_MHz": 1.46}}}, "ground_state": {"method": "r²SCAN+U", "program": "dft", "energy_above_hull_meV_per_atom": 0, "magnetic_order": "ferrimagnetic", "kind_of_order_is_decided_in_this_method": false}, "notes_on_the_results": {"notes": ["By Löwdin's projections, O2's p orbital along the axis of Vzz holds 1.58 electrons, and the two across it 1.80 each on average; O3's p orbital along the axis of Vzz holds 1.58 electrons, and the two across it 1.79 each on average; O4's p orbital along the axis of Vzz holds 1.58 electrons, and the two across it 1.80 each on average. These counts move charge from anions to cations, so they compare only between sites with like neighbours, and to about 0.03 electron. They can explain a change of tens of percent in a gradient, but no smaller one.", "The remaining notes are on the crystal's structure and ground state.", "The magnetic order is undecided, since the lowest states are too close to rank with confidence.", "The electrons with a U may settle in several states, and this is the lowest that a search found in this cell."]}, "run_times": {"this_property": ["r²SCAN+U single point with electric field gradients (26 atoms, 120 k-points, spin-polarised): 61 s on 16 vCPUs (AMD EPYC).", "r²SCAN+U single point (26 atoms, 120 k-points, spin-polarised): 94 s on 16 vCPUs (AMD EPYC).", "Together these used 41 vCPU-minutes."]}}